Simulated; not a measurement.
{"formula": "Ca4SiN4", "space_group": "P-1", "property": "band gap under pressure", "method": {"name": "r²SCAN, from cells of slightly less and more volume with the shape and atoms relaxed, at 0 K", "program": "dft", "known_error": "In our tests of r²SCAN on nine mostly stiff crystals without moments, the gap's dE/d ln V was on average 1.0 eV from the measured one and its dE/dP 7 meV per GPa, though a soft crystal's error per GPa can be many times that."}, "notes": ["The remaining notes are on the crystal's structure and ground state.", "The gap in r²SCAN is typically 20 to 30% too narrow, by our tests."], "structure": {"cell": {"a": 5.852, "b": 6.066, "c": 8.232, "alpha": 73.91, "beta": 82.59, "gamma": 68.07}, "sites": [["Ca", "2i", 0.2181, 0.4426, 0.3502], ["Ca", "2i", 0.2301, 0.9552, 0.1208], ["Ca", "2i", 0.2706, 0.7888, 0.5423], ["Ca", "2i", 0.2738, 0.4941, 0.9393], ["Si", "2i", 0.2627, 0.1552, 0.7448], ["N", "2i", 0.0312, 0.2851, 0.893], ["N", "2i", 0.08, 0.1835, 0.5802], ["N", "2i", 0.447, 0.3426, 0.6844], ["N", "2i", 0.4513, 0.8418, 0.8366]], "relaxed_in": "r²SCAN", "starting_structure": "a calculated one from the Open Quantum Materials Database"}, "values": {"gap_slope_with_pressure_meV_per_GPa": 29.3, "gap_slope_with_log_volume_eV": -2.9, "least_direct_gap_slope_with_log_volume_eV": -3.04, "hydrostatic_bulk_modulus_GPa": 99.0}, "ground_state": {"method": "r²SCAN", "program": "dft", "energy_above_hull_meV_per_atom": 20, "band_gap_eV": 2.05, "magnetic_order": "none"}, "notes_on_the_results": {"notes": ["With 2% less and more volume (steps of 0.02 in ln V), and the shape and atoms relaxed, the pressure changes by +2.07 and −1.89 GPa, which is a bulk modulus of 99.0 GPa. Each 1% of volume changes a by 0.40%, b by 0.30% and c by 0.36%, and the angles too.", "The r²SCAN gap changes by +58 meV when squeezed and by −58 meV when stretched, so dE/d ln V is −2.90 eV and dE/dP is 29.3 meV per GPa.", "The least direct gap changes by +61 meV when squeezed and by −61 meV when stretched, so its dE/d ln V is −3.04 eV and its dE/dP is 30.7 meV per GPa.", "The remaining notes are on the crystal's structure and ground state.", "The crystal lies 20 meV per atom above another structure of this formula, a measured one (COD 4334785) in space group P2_1/c."]}, "run_times": {"this_property": ["r²SCAN relaxation in a fixed cell, 11 runs (18 atoms, 168 k-points): from 15 s (3 steps) to 48 s (5 steps) on 16 vCPUs, summing to 5.0 min.", "r²SCAN single point with band energies, 3 runs (18 atoms, 40 k-points, bands at 96 k-points): 9 to 11 s each on 16 vCPUs (AMD EPYC), summing to 30 s.", "Together these used 87 vCPU-minutes."]}}